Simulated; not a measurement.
{"material": "amorphous Co₆₈Nb₁₈Fe₁₄", "nominal_atomic_percent": {"Co": 68.0, "Fe": 14.0, "Nb": 18.0}, "how_its_cells_were_made": "The learned potential PET-OMat-S 1.0 cooled 4 melts of about 100 atoms (starting temperature 1900 to 2100 K) at 15 to 16 K/ps, with its pressure corrected to DFT's, to 45% of their starting temperature, and then to 300 K in a few ps. VASP, in r²SCAN at one k-point, with collinear spin from a ferromagnetic start, then relaxed each glass's atoms and volume at 0 K. So fast a quench leaves more disorder than a real glass has, and the composition may really crystallise or unmix.", "cell": "Number 2 of 4. One cell's values scatter about the glass's.", "atoms_in_the_cell": {"Co": 68, "Fe": 14, "Nb": 18}, "structure": {"method": "A learned potential's quench, relaxed in r²SCAN by VASP.", "cubic_cell_side_angstrom": 10.718, "positions_angstrom": {"Co": [[0.53, 0.86, 6.18], [6.05, 5.79, 8.44], [2.08, 2.37, 7.45], [3.67, 3.44, 5.74], [9.05, 0.72, 7.14], [1.44, 2.75, 4.65], [7.76, 2.29, 8.97], [2.07, 6.5, 9.61], [3.23, 0.4, 8.78], [9.86, 9.24, 2.93], [9.09, 0.85, 2.96], [8.76, 6.01, 0.37], [9.3, 4.44, 1.94], [4.92, 10.5, 2.29], [4.58, 3.33, 1.79], [3.55, 5.78, 5.4], [2.09, 6.6, 1.58], [1.41, 6.28, 4.36], [7.35, 4.47, 9.81], [6.02, 2.73, 5.4], [5.79, 8.0, 2.65], [1.06, 0.03, 8.37], [7.97, 5.35, 4.86], [5.68, 4.93, 6.23], [3.04, 8.14, 5.8], [2.01, 2.38, 2.01], [7.33, 5.97, 2.72], [10.17, 4.47, 4.66], [10.06, 5.38, 7.07], [3.36, 7.38, 3.57], [1.41, 8.76, 2.3], [5.46, 1.07, 9.13], [6.89, 4.21, 1.42], [6.55, 6.62, 0.1], [2.61, 8.72, 8.11], [4.41, 1.66, 6.98], [2.59, 0.05, 1.6], [4.48, 9.95, 10.37], [7.68, 1.19, 4.96], [8.48, 8.16, 10.08], [7.82, 7.83, 4.18], [1.5, 4.62, 6.07], [4.02, 1.45, 0.55], [3.13, 4.57, 3.4], [4.97, 4.75, 10.29], [10.61, 3.09, 6.87], [7.3, 9.71, 6.14], [6.52, 8.19, 8.77], [3.28, 9.75, 3.74], [10.48, 2.61, 2.75], [0.22, 3.24, 0.48], [6.34, 1.92, 2.76], [1.67, 6.72, 7.03], [9.47, 10.05, 5.13], [1.11, 8.67, 4.6], [6.47, 0.55, 0.71], [9.57, 4.38, 9.27], [8.91, 8.82, 7.68], [8.31, 6.36, 8.6], [8.68, 10.16, 1.0], [4.62, 7.17, 7.14], [0.16, 0.58, 1.0], [6.37, 8.94, 0.53], [0.42, 9.23, 6.87], [10.42, 8.16, 0.73], [3.66, 2.78, 9.17], [8.05, 3.29, 3.6], [5.57, 6.48, 4.42]], "Fe": [[5.27, 8.78, 4.87], [10.1, 9.94, 9.74], [5.42, 0.4, 5.03], [5.97, 2.68, 10.66], [9.74, 2.08, 4.97], [0.29, 5.61, 0.29], [5.65, 4.23, 3.74], [1.83, 1.65, 10.28], [3.79, 8.54, 1.51], [5.71, 3.4, 8.1], [1.14, 4.25, 8.76], [0.98, 4.57, 2.6], [6.73, 1.18, 7.1], [8.11, 7.94, 1.73]], "Nb": [[3.76, 1.81, 3.68], [10.22, 1.91, 9.07], [7.13, 7.14, 6.5], [10.7, 7.29, 8.77], [8.54, 2.13, 0.81], [2.75, 10.72, 6.04], [9.91, 7.33, 5.61], [10.12, 6.69, 2.87], [0.96, 0.38, 3.62], [2.65, 4.31, 0.35], [4.28, 7.36, 9.79], [3.48, 5.0, 7.98], [8.14, 3.67, 6.93], [5.02, 9.68, 7.49], [7.61, 10.51, 9.25], [1.83, 9.21, 10.47], [7.22, 10.06, 3.25], [4.71, 5.89, 1.81]]}}, "density": {"method": "The volume that VASP's r²SCAN gave after the learned potential's quench.", "known_error": "Against 31 measured amorphous metals it was 3% high on average, and its root-mean-square error in a change was 9%.", "g_per_cm3": 8.72}}